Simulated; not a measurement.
{"formula": "SrNi2Zn", "space_group": "R3m", "property": "optical response and colour of a metal", "method": {"name": "r²SCAN", "program": "dft", "known_error": "In our tests on 21 metals, its reflectance near 633 nm missed the measured one by 4 percentage points in the median, but by 19 to 28 in copper, TiN and AuAl₂, and in an earlier test by 38 in VN."}, "notes": ["The spectrum is that of independent particles, without local fields or spin–orbit coupling. The free electrons' damping isn't calculated, but taken as 0.1 eV. The transitions between bands are smeared by 0.1 eV, and their lifetimes, which would smooth peaks and dips, are left out.", "A reflectance is a flat surface's at normal incidence, and the colour is that of its mirror reflection in daylight. They and ε are means over polarisations. The film is free-standing and has that mean ε, and the sunlight is AM1.5G. The sphere is far smaller than the wavelength, and a value for a range is a mean over photon energy. The dip is the lowest clear local minimum from 390 to 750 nm, and its place is only rough.", "The lowest plasmon is taken as the first energy at which ε₁ rises through zero with an ε₂ under 2, or under 5 if that zero is sharp. The strongest peak of energy loss can lie far higher."], "caution": "The crystal's structure or ground state is in some doubt; see the notes after the results.", "values": {"unscreened_plasma_energy_of_free_electrons_eV": 4.23, "least_unscreened_plasma_energy_over_polarisations_eV": 2.44, "polarisation_of_plasmon_and_onset": "across c", "lowest_plasmon_eV": 6.07, "interband_onset_eV": null, "reflectance_percent": {"450 nm": 56, "550 nm": 49, "633 nm": 49, "650 nm": 50}, "permittivity_at_633_nm": {"ε1": -0.19, "ε2": 14}, "dip_in_reflectance": {"wavelength_nm": 610, "reflectance_percent": 48}, "interband_ε2": {"0.5 eV": 18, "0.75 eV": 17, "1 eV": 20, "1.25 eV": 15, "1.5 eV": 17, "2 eV": 14, "3 eV": 9.1, "5 eV": 2.6}, "plasmonic_quality_−ε1/ε2_at_633_nm": 0.01, "colour_CIELAB": {"L*": 76, "a*": 0, "b*": -6, "C*": 6}, "sunlight_absorbed_by_an_opaque_piece_percent": 44, "daylight_through_a_10_nm_film_percent": 29, "width_of_hyperbolic_range_eV": 0.11, "absorption_of_a_small_sphere_in_water_um2_per_um3": {"400 to 700 nm": 17, "700 to 1350 nm": 6.6}, "mean_interband_ε2_from_800_to_2500_nm": 17}, "structure": {"cell": {"a": 4.111, "c": 15.828}, "sites": [["Sr", "3a", 0, 0, 0], ["Ni", "3a", 0, 0, 0.1875], ["Ni", "3a", 0, 0, 0.504], ["Zn", "3a", 0, 0, 0.8124]], "relaxed_in": "r²SCAN", "starting_structure": "a calculated one from the Alexandria database"}, "ground_state": {"method": "r²SCAN", "program": "dft", "energy_above_hull_meV_per_atom": 36, "magnetic_order": "none", "kind_of_order_is_decided_in_this_method": false}, "notes_on_the_results": {"notes": ["The free electrons' plasma energy is 4.23 eV (4.9 across c and 2.4 along c). The plasmon is given for light polarised across c, where the crystal conducts best. With the transitions between bands, the lowest plasmon lies at 6.07 eV, where that polarisation's ε₁ rises through zero and ε₂, with the free electrons' part, is 1.2. By axis, the lowest plasmons are: 6.07 eV across c and none under 8 eV (a zero at 0.62 eV is too damped) along c.", "Up to 8 eV, the mean ε₂ of the transitions between bands has local peaks of 21 at 1.0 eV and 3.3 at 5.4 eV. For light polarised across c, the ε₂ of the transitions between bands is already over 1 at 0.3 eV, the lowest energy that is looked at, so no onset is given. A clear window, in which it stays under 1 just above the plasmon, is looked for only where the plasmon lies under 5 eV.", "At 633 nm, by axis, ε is −3.5 + 16i across c and 6.4 + 11i along c. Depending on the polarisation, it reflects 54% across c and 37% along c, a contrast of 17 points.", "Between 0.5 and 5 eV, a small sphere of it in water absorbs with its most prominent peak at 4.66 eV, where its cross-section for each volume is 162 μm² per μm³ and ε is −3.0 + 2.1i for the polarisation that absorbs most. The sphere's plasmon needs ε₁ near −3.5 and a small ε₂.", "From 0.71 eV to 0.82 eV the crystal is hyperbolic: ε₁ is negative for one polarisation and positive for another, and in both larger in size than ε₂. The loss matters least at 0.73 eV, where ε is −38 + 29i across c and 6.6 + 4.9i along c. Its lower end is set by the positive ε₁, and just beyond it ε is 4.7 + 5.0i along c. Its upper end is set by the negative ε₁, and just beyond it ε is −28 + 28i across c.", "The remaining notes are on the crystal's structure and ground state.", "The crystal lies 36 meV per atom above another structure of this formula, one from OQMD in space group R-3m.", "The magnetic order is undecided, since the lowest states are too close to rank with confidence."]}, "run_times": {"this_property": ["r²SCAN single point with independent-particle optics (4 atoms, 864 k-points, 69 bands, k·p interpolation between the k-points): 45 s on 4 vCPUs (AMD EPYC)."]}}